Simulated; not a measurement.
{"reaction": "GaCl2(NEtMe) → GaCl2(NHMe) + C2H4", "what": "Loss of an alkene from NEtMe in dichloro(ethylmethylamido)gallium, in the gas", "ligands": {"NEtMe": "ethylmethylamido", "NHMe": "methylamido"}, "about": "Each species is calculated as one uncharged molecule in vacuum, in its lowest form found, whatever its form in a real solid, liquid or vapour. Molecules are chosen to fill series, and some have never been made.", "series": ["Loss of an alkene from NEtMe in MCl2(NEtMe), in the gas", "Loss of an alkene from X in GaCl2X, in the gas", "Loss of an alkene from NEtMe in Ga(NEtMe)Z2, in the gas"], "method": {"program": "The DFT code, in Gaussian basis sets, with all electrons and scalar relativity (X2C).", "structures": "Shapes, conformers and spins were searched with the learned potential OrbMol-v2. The lowest few of each spin were then relaxed in PBE0-D3(BJ), which also gave the harmonic vibrations. That used x2c-TZVPPall on C and H, and the energies' basis on other atoms.", "energies": "Single points on those structures, each with a search for lower electronic states, in x2c-TZVPPall (quadruple zeta from K on) with added diffuse functions, and with no counterpoise correction. Open shells are unrestricted, and so is a singlet where that lowers it. Each species has the spin that is lowest in ωB97M-V, which is the main method. ωB97M(2) is a double hybrid.", "CCSD(T)": "On restricted Hartree–Fock orbitals, in x2c-TZVPPall, plus MP2's change on going to x2c-QZVPPall with added diffuse functions. Hf to Hg instead have cc-pwCVTZ-PP and cc-pwCVQZ-PP, with core potentials. The valence is correlated, with any shells just under it, and the rest is frozen. It isn't extrapolated to a complete basis.", "thermal_terms": "An ideal gas at 1 bar, of rigid rotors with PBE0-D3(BJ)'s unscaled harmonic vibrations. The entropy of modes under about 100 cm⁻¹ is damped by Grimme's formula. Only one conformer counts, so entropies and free energies of floppy molecules are rough. All the methods share these terms, and the spin–orbit shift.", "charges_and_bond_orders": "Intrinsic charges and spin populations come from the DFT code's own form of intrinsic atomic orbitals, and bond orders are Wiberg–Mayer indices in similar orbitals.", "spin_orbit_coupling": "Only degenerate radicals' first-order lowering is counted, from their PBE0 orbitals, or for a free atom from the DFT code's built-in PBE atom."}, "check_against_measurements": "This kind of step is unchecked, as the check had no such case. On 16 measured enthalpies of reductive elimination (of H2, CH4, SiH4 or a halogen, mostly from groups 13 and 14), ωB97M-V is off by a mean of 11 kJ/mol (3.7%), and passes the marks that were set beforehand.", "check_of_the_search": "Of 139 random reactions that were searched again, with 2.5 times the effort and other random starts, 0 of 263 species and 2 of 32 saddles came out over 4 kJ/mol lower. The largest fall in a barrier was 41 kJ/mol (13%). The reaction enthalpies moved by a mean of 0.1 kJ/mol (0.04%). That leaves out 1 whose repeat hadn't ended.", "products_less_reactants": {"enthalpy_at_298_K_kJ_per_mol": {"ωB97M-V": 79.2, "PBE0-D3(BJ)": 93.2, "r²SCAN-D4": 85.0, "ωB97M(2)": 82.8, "CCSD(T)": 77.9}, "agreement": "The 5 values agree on its sign. They span 15 kJ/mol, or 19% of ωB97M-V's.", "its_parts_kJ_per_mol": {"ωB97M-V electronic energy": 89.8, "spin–orbit shift": 0.0, "PBE0-D3(BJ) zero-point energy": -14.1, "heating to 298 K": 3.5}, "PBE0-D3(BJ)_entropy_at_298_K_J_per_mol_K": 163, "ωB97M-V_Gibbs_energy_at_1_bar_kJ_per_mol": {"298 K": 30, "500 K": -4, "700 K": -38}, "D3(BJ)_dispersion's_part_of_PBE0's_value_kJ_per_mol": 11.7}, "barrier": {"path": "One step, in the reactant's spin, in which a hydrogen moves from the alkyl group's second carbon to the ligand's donor atom, whose bond to that group breaks. No other mechanism was searched, and one may be faster.", "search": "It's the lowest found in 24 tries with the learned potential OrbMol-v2, refined in PBE0-D3(BJ). Only the potential's own saddle, which lies close by, was followed downhill to both sides.", "check_against_measurements": "This kind of step is unchecked, as the check had no such case. A check on 9 measured activation energies (of β-hydride elimination from alkyls of B, Al and Ga, and of the decay of SiH4, Si2H6 and GeH4) missed its marks, as only 5 gave a saddle in PBE0. With ωB97M-V added for such saddles, 9 of the same cases give one, and ωB97M-V is off by a mean of 10 kJ/mol (6.3%), and most on Si2H6, whose saddle lies under its products. Its changes between like molecules are 83% off, and too few are clear for a verdict.", "from_the_separate_reactants_to_the_saddle_without_tunnelling": {"enthalpy_at_298_K_kJ_per_mol": {"ωB97M-V": 311.6, "PBE0-D3(BJ)": 288.1, "r²SCAN-D4": 272.5, "ωB97M(2)": 309.1, "CCSD(T)": 301.7}, "agreement": "The 5 values agree on its sign. They span 39 kJ/mol, or 13% of ωB97M-V's.", "its_parts_kJ_per_mol": {"ωB97M-V electronic energy": 327.6, "spin–orbit shift": 0.0, "PBE0-D3(BJ) zero-point energy": -15.5, "heating to 298 K": -0.5}, "PBE0-D3(BJ)_entropy_at_298_K_J_per_mol_K": -3, "ωB97M-V_Gibbs_energy_at_1_bar_kJ_per_mol": {"298 K": 313, "500 K": 313, "700 K": 314}, "D3(BJ)_dispersion's_part_of_PBE0's_value_kJ_per_mol": -1.3}, "saddle_in_PBE0-D3(BJ)": {"imaginary_wavenumber_cm⁻¹": 877, "breaking": [{"bond": "C–H", "length_Å": 1.769, "order": 0.26}, {"bond": "N–C", "length_Å": 1.546, "order": 0.85}], "forming": [{"bond": "N–H", "length_Å": 1.127, "order": 0.59}], "moving_hydrogen's_intrinsic_charge_e": 0.28, "centre's_intrinsic_charge_e": 0.8, "atoms_Å": "Ga 0.000 0.000 0.000; Cl -2.022 -0.341 0.556; Cl 1.331 0.877 1.419; C -0.550 0.592 -3.909; C -0.488 -0.487 -2.904; N 0.439 0.176 -1.860; C 1.863 -0.111 -2.151; H 0.230 1.134 -2.416; H -1.512 1.068 -4.058; H 0.031 0.472 -4.817; H -1.432 -0.703 -2.400; H -0.023 -1.429 -3.201; H 2.505 0.455 -1.478; H 2.055 0.195 -3.181; H 2.069 -1.175 -2.039"}}, "rates": {"method": "Transition-state theory for this one path, with no tunnelling or recrossing. It's capped where the step or its reverse would outrun the collisions of hard spheres 5 Å across. It's the forward rate alone, in the high-pressure limit, so a small molecule at a reactor's pressure can be far slower, and a surface far faster. The rates aren't checked against measurements, and an error of 10 kJ/mol changes one 8-fold at 300 °C. The methods share their entropies, whose error can be tenfold too, and isn't in the spread.", "200 °C": {"log10_of_the_rate_per_s": {"ωB97M-V": -21.6, "PBE0-D3(BJ)": -19.0, "r²SCAN-D4": -17.3, "ωB97M(2)": -21.3, "CCSD(T)": -20.5}, "spread_across_methods_in_powers_of_ten": 4.3, "in_ωB97M-V": {"set_by": "the saddle", "ΔH_kJ_per_mol": 312, "log10_of_the_prefactor_of_exp(−ΔH/RT)_per_s": 12.8}}, "300 °C": {"log10_of_the_rate_per_s": {"ωB97M-V": -15.5, "PBE0-D3(BJ)": -13.4, "r²SCAN-D4": -11.9, "ωB97M(2)": -15.3, "CCSD(T)": -14.6}, "spread_across_methods_in_powers_of_ten": 3.6, "in_ωB97M-V": {"set_by": "the saddle", "ΔH_kJ_per_mol": 312, "log10_of_the_prefactor_of_exp(−ΔH/RT)_per_s": 12.9}}, "400 °C": {"log10_of_the_rate_per_s": {"ωB97M-V": -11.2, "PBE0-D3(BJ)": -9.4, "r²SCAN-D4": -8.2, "ωB97M(2)": -11.0, "CCSD(T)": -10.4}, "spread_across_methods_in_powers_of_ten": 3.0, "in_ωB97M-V": {"set_by": "the saddle", "ΔH_kJ_per_mol": 312, "log10_of_the_prefactor_of_exp(−ΔH/RT)_per_s": 13.0}}}, "species": [{"species": "GaCl2(NEtMe)", "name": "dichloro(ethylmethylamido)gallium", "formula": "C3H8Cl2GaN", "spin": "singlet", "starts_relaxed": {"by the learned potential": 32, "by DFT, until clearly higher": 2}, "in_PBE0-D3(BJ)": {"bonds_to_the_centre": [{"ligand": "Cl", "count": 2, "distances_Å": {"Ga–Cl": 2.12}, "bond_order": 0.97, "relaxed_force_constant_N_per_m": 251, "ligand's_intrinsic_charge_e": -0.31}, {"ligand": "NEtMe", "count": 1, "distances_Å": {"Ga–N": 1.786}, "bond_order": 1.0, "relaxed_force_constant_N_per_m": 414, "ligand's_intrinsic_charge_e": -0.24}], "angles_degrees": {"Cl–Ga–Cl": [119], "Cl–Ga–N": [121]}, "centre's_charge_e": {"intrinsic": 0.85, "Bader": 1.62}, "dipole_moment_D": 2.83, "highest_filled_level_eV": -6.89, "orbital_gap_eV": 5.74, "zero_point_energy_kJ_per_mol": 297.6, "entropy_at_298_K_J_per_mol_K": 430, "strongest_harmonic_infrared_bands_[cm⁻¹,km/mol]": [[448, 91], [1042, 88], [1234, 70], [3002, 130], [3128, 62]], "atoms_Å": "Ga 0.000 0.000 0.000; Cl -0.678 -1.130 1.660; Cl -1.356 1.329 -0.942; C 2.937 -2.293 -0.799; C 2.626 -1.065 0.041; N 1.685 -0.150 -0.574; C 2.181 0.591 -1.710; H 2.030 -2.872 -0.982; H 3.653 -2.935 -0.282; H 3.370 -2.025 -1.764; H 2.225 -1.382 1.007; H 3.556 -0.519 0.254; H 2.439 -0.061 -2.551; H 3.079 1.160 -1.437; H 1.430 1.299 -2.061"}}, {"species": "GaCl2(NHMe)", "name": "dichloro(methylamido)gallium", "formula": "CH4Cl2GaN", "spin": "singlet", "starts_relaxed": {"by the learned potential": 24, "by DFT, until clearly higher": 1}, "in_PBE0-D3(BJ)": {"bonds_to_the_centre": [{"ligand": "Cl", "count": 2, "distances_Å": {"Ga–Cl": 2.116}, "bond_order": 0.97, "relaxed_force_constant_N_per_m": 256, "ligand's_intrinsic_charge_e": -0.31}, {"ligand": "NHMe", "count": 1, "distances_Å": {"Ga–N": 1.781}, "bond_order": 1.02, "relaxed_force_constant_N_per_m": 423, "ligand's_intrinsic_charge_e": -0.26}], "angles_degrees": {"Cl–Ga–Cl": [119], "Cl–Ga–N": [120, 121]}, "centre's_charge_e": {"intrinsic": 0.89, "Bader": 1.63}, "dipole_moment_D": 2.74, "highest_filled_level_eV": -7.39, "orbital_gap_eV": 6.17, "zero_point_energy_kJ_per_mol": 149.3, "entropy_at_298_K_J_per_mol_K": 374, "strongest_harmonic_infrared_bands_[cm⁻¹,km/mol]": [[429, 68], [451, 95], [675, 60], [1149, 101], [3022, 78]], "atoms_Å": "Ga 0.000 0.000 0.000; Cl 0.455 1.047 1.782; Cl -1.445 -1.548 0.053; C 0.600 -0.226 -2.816; N 0.814 0.404 -1.532; H 1.516 -0.681 -3.204; H -0.143 -1.019 -2.719; H 0.228 0.483 -3.561; H 1.490 1.149 -1.531"}}, {"species": "C2H4", "name": "ethylene", "formula": "C2H4", "smiles": "C=C", "spin": "singlet"}], "run_times": ["search over shapes, conformers and spins, with the learned potential OrbMol-v2, 3 runs (6 to 15 atoms): 14 to 74 s each on 4 vCPUs (AMD EPYC).", "PBE0-D3(BJ) relaxations and vibrations, in the DFT code (15 atoms): 169 s on 8 vCPUs (AMD EPYC).", "single points in four functionals, with PBE0's charges and bond orders, in the DFT code, 2 runs (15 atoms): 94 to 160 s each on 8 vCPUs (AMD EPYC).", "PBE0-D3(BJ) relaxations and vibrations, in the DFT code, 2 runs (6 to 9 atoms): 10 to 134 s each on 4 vCPUs (AMD EPYC).", "single points in four functionals, with PBE0's charges and bond orders, in the DFT code, 2 runs (6 to 9 atoms): 17 to 77 s each on 4 vCPUs (AMD EPYC).", "CCSD(T) in a triple-zeta basis, and MP2 in a quadruple-zeta one, in the DFT code, 3 runs (9 to 15 atoms): 27 to 235 s each on 16 vCPUs (AMD EPYC).", "CCSD(T) in a triple-zeta basis, and MP2 in a quadruple-zeta one, in the DFT code (6 atoms): 5 s on 4 vCPUs (AMD EPYC).", "search for the saddle point, with the learned potential OrbMol-v2 (15 atoms): 293 s on 4 vCPUs (AMD EPYC).", "PBE0-D3(BJ) saddle search and vibrations, in the DFT code (15 atoms): 161 s on 8 vCPUs (AMD EPYC)."]}